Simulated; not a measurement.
{"fragment": "Ta(CH3O)2(NH2)", "formula": "TaC2H8NO2", "face": "ε-TaN(10-11)", "about": "Part of a network of reactions for the thermal atomic layer deposition of TaN on itself. The slab was cut from the crystal at rev-vdW-DF2's lattice (a = 5.210, c = 2.913 Å), and is 9.2 Å thick, with its lowest 58% of atoms held and N outermost. In rev-vdW-DF2 it had the lowest surface energy of 12 endings with the film's own formula, of 4 low-index faces that aren't polar, each in its smallest cell. In rev-vdW-DF2's tests of this slab with Cl, CO and an adatom, a finer k-mesh than the energies' moved an energy of adsorption by up to 0.02 eV (0.7%), a wider cell (where the site was the same) by 0.006 eV (0.3%), and more held layers by 0.03 eV (1.1%), where the percentages are of those energies' mean size. Vibrations are taken on a rigid slab, so by the reduced mass the stretch of a bond to one of its N, other than H's, can be a quarter or more too low. The film is taken to be this form of the crystal, though it may grow in another, or be amorphous.", "method": "Plane-wave PAW DFT. rev-vdW-DF2 made the structures and vibrations, from starts that learned potentials proposed, and r²SCAN+rVV10, optB88-vdW and RPBE are single points on those structures. optB88-vdW is close kin to rev-vdW-DF2, so their agreement shows little, and RPBE has no dispersion, so it binds large fragments too weakly. A star marks what is adsorbed. Each fragment is alone in its cell on a clean face, where a film that grows is crowded and rough. Energies are electronic, with no zero-point energy unless they say so. The slab is Ta48N48, with its lowest 56 atoms held, in a cell of 1.12 nm² by 27.5 Å, with a dipole correction. Its k-mesh is 2×2 shifted for structures and 3×3 shifted for energies, which are extrapolated from a Gaussian smearing of 0.2 eV. Each energy had a search for lower electronic states. rev-vdW-DF2's also tested for a magnet, and the other methods have spin only where it found one. Free molecules and solids were relaxed in rev-vdW-DF2 too, in cells and meshes of their own, and each method has one cutoff for them and the slab. Atoms count as bonded within 1.22 times the sum of their covalent radii plus 0.1 Å, and hollows of different stacking aren't told apart. Wavenumbers are with the slab held still, so by the reduced mass the stretch of a bond to one of its atoms is too low, by up to about half where that atom is much the lighter.", "search": "The learned potential PET-MAD relaxed 112 starts, which were made by docking it at random sites. It then tried 96 changes to the lowest. Another learned potential relaxed 144 more starts. DFT relaxed 5 of the proposed structures.", "known_errors": ["Against 9 binding energies of H, O and small molecules on Ru, Rh and Ir, derived from measurements, the mean absolute error was 0.33 eV (29% of the mean size) in rev-vdW-DF2, 0.49 (43%) in r²SCAN+rVV10, 0.33 (29%) in optB88-vdW and 0.29 (25%) in RPBE. In rev-vdW-DF2, all of them were too strong. RPBE's error is mostly that of NH₃ and two alkanes, which it binds too weakly or not at all. In rev-vdW-DF2, 7 differences between them of over 0.2 eV (0.61 on average) were 25% off, and 100% had the right sign. So rev-vdW-DF2 missed our pass mark (0.2 eV and 25%, with differences under 50% off and 85% right in sign). Trends between faces are barely tested. No measured case had a halogen, a precursor or a large ligand, or was on Mo or a compound.", "In all 26 whole reactions that were checked against tabulated enthalpies (of metal halides, carbonyls and RuO₄), all four methods put the way from the gaseous precursor to the film too far uphill, by a mean 1.6 to 1.9 eV a molecule (47% to 57% of the mean size). Their spread doesn't show this error, and how it's shared among the steps is unknown.", "A random 75 early fragments were searched again, about three times as hard and from another seed. In rev-vdW-DF2 that found a state over 0.1 eV lower (3% of a mean formation energy) in 6 of them, by at most 0.8 eV. The larger ones among them had had about 50 to 65 starts on PET-MAD, where later ones have 112."], "first_starts_that_became_something_else_on_PET-MAD": {"Ta(CH3O)2* + NH2*": 2, "Ta(CH3O)(NH2)* + CH3O*": 2}, "formation_energy_eV": {"reaction": "Ta(solid) + 2 CH4(g) + 2 H2O(g) + NH3(g) → Ta(CH3O)2(NH2)* + 3.5 H2(g)", "rev-vdW-DF2": -2.67, "r²SCAN+rVV10": -2.81, "optB88-vdW": -2.98, "RPBE": -0.77, "range": "2.21 eV, 96% of their mean size (0.31 eV without RPBE)", "signs": "agree"}, "in_rev-vdW-DF2": {"bonded": "Ta to 2 N and 4 Ta; O to 1 Ta; N to 1 Ta", "bonds_to_the_slab_Å": {"Ta1–N(s)": [2.06, 2.17], "Ta1–Ta(s)": [2.89, 3.05, 3.2, 3.33], "O11–Ta(s)": [2.06], "N12–Ta(s)": [2.29]}, "own_bonds_Å": {"Ta1–O6": 1.9, "C2–O6": 1.4, "Ta1–O11": 2.12, "C7–O11": 1.43, "Ta1–N12": 2.17}, "bader_charge_e": 0.29, "bader_charges_e": {"Ta1": 2.04, "C2": 0.54, "O6": -1.14, "C7": 0.47, "O11": -1.18, "N12": -1.27}, "work_function_eV": {"clean": 4.28, "with_it": 3.45}, "d_band_centre_of_the_bonded_atoms_when_clean_eV": 0.95, "largest_move_of_a_slab_atom_Å": 0.16, "wavenumbers_cm-1": "30 63 84 93 110 116 136 159 171 187 224 240 263 363 369 450 469 504 627 706 760 986 1114 1121 1138 1140 1146 1410 1418 1427 1432 1440 1445 1505 2885 2915 2956 2979 2990 3010 3367 3452", "poses_and_their_eV_above_it_on_the_structures_mesh": [["Ta to 2 N and 4 Ta; O to 1 Ta; N to 1 Ta", 0.0], ["Ta to 1 N and 4 Ta; O to 1 Ta; N to 1 Ta", 0.02], ["Ta to 1 N and 4 Ta; O to 1 Ta; N to 1 Ta", 0.09], ["Ta to 2 N and 4 Ta; O to 1 Ta; N to 2 Ta", 0.22]], "structure_Å": "Ta1 0.00 0.00 1.13; C2 -1.13 -1.84 3.46; H3 -1.60 -2.54 2.73; H4 -1.91 -1.42 4.10; H5 -0.43 -2.41 4.08; O6 -0.45 -0.82 2.78; C7 2.77 0.70 2.64; H8 3.14 1.71 2.38; H9 3.64 0.07 2.88; H10 2.09 0.75 3.50; O11 2.08 0.11 1.53; N12 0.29 2.12 1.47; H13 -0.46 2.69 1.85; H14 1.16 2.37 1.95; Ta(s) -1.59 0.18 -1.28; Ta(s) 0.39 2.73 -0.73; Ta(s) 0.38 -2.47 -0.87; N(s) 0.48 0.68 -0.87; Ta(s) 2.59 0.06 -0.47; N(s) -1.12 -1.40 0.10"}, "run_times": ["a search for a fragment's poses with the learned potential PET-MAD (110 atoms): 1,420 s on 16 vCPUs (Intel Xeon).", "relaxations with a learned potential, and not DFT (110 atoms): 48 s on one shared H100.", "rev-vdW-DF2 relaxation of a slab, 6 runs (96 to 110 atoms): 72 to 1,076 s each on 16 vCPUs (AMD EPYC, Intel Xeon).", "rev-vdW-DF2 single point on a slab, with a search for lower electronic states, 4 runs (96 to 110 atoms): 88 to 1,067 s each on 16 vCPUs (AMD EPYC, Intel Xeon).", "r²SCAN+rVV10 single point on a slab, with a search for lower electronic states, 2 runs (96 to 110 atoms): 280 to 516 s each on 16 vCPUs (AMD EPYC, Intel Xeon).", "optB88-vdW single point on a slab, with a search for lower electronic states, 2 runs (96 to 110 atoms): 127 to 356 s each on 16 vCPUs (Intel Xeon).", "RPBE single point on a slab, with a search for lower electronic states, 2 runs (96 to 110 atoms): 103 to 117 s each on 16 vCPUs (AMD EPYC, Intel Xeon).", "rev-vdW-DF2 force constants of an adsorbate by finite differences in the DFT code, 3 runs (110 atoms): 760 to 1,004 s each on 16 vCPUs (AMD EPYC)."]}